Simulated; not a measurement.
{"formula": "K3CaIr2O9", "space_group": "P6_3/mmc", "property": "relaxed structure and formation energy", "method": {"name": "r²SCAN", "program": "Our DFT code, and our DFT code for spin–orbit coupling, in r²SCAN's locally collinear form", "known_error": "On oxides and halides in our tests, it missed measured formation enthalpies by 0.07 eV per atom and volumes by 1% on average. Its competing phases and elements may have used any of our builds. Put on one zero, their energies agreed within 0.13 meV per atom in nine of ten, but about one magnetic run in fifty ended in another state."}, "notes": ["A learned potential took the relaxation's first steps, and DFT finished it. No distortion of lower symmetry was looked for, except any that an order of spins or orbitals brings, so the crystal may be unstable against one.", "The values with spin–orbit coupling rest on a further run, with no atom moved and the spins started along c. All the others leave it out. In our tests on six compounds, our DFT code and VASP differed by 0.01 eV per atom on average in the coupling's effect on the formation energy.", "The hull is built from a list of measured and predicted phases of these elements, in the same method. Most of those were relaxed by a learned potential and then loosely by DFT, which in a few left the potential's cell as it was.", "In our tests the cohesive energies of 22 transition metals missed by 0.4 eV per atom on average, and a compound carries its elements' errors in proportion.", "The states at the Fermi level are averaged over about 0.1 eV.", "A label such as K1 counts that element's sites, in the structure's order.", "The formation energy is relative to bcc K, fcc Ca, fcc Ir and O₂ molecules.", "Its two gaps alone don't show whether spin–orbit coupling has inverted the bands.", "Without a U, r²SCAN can turn an insulating oxide or halide with moments into a metal.", "The magnetic orders were compared without spin–orbit coupling, which is strong on Ir, and can change which is lowest.", "r²SCAN can give a metal moments that are too large, or that the real one lacks, and can choose the wrong order."], "structure": {"cell": {"a": 5.967, "c": 14.483}, "sites": [["K", "2b", 0, 0, 0.25], ["K", "4f", "1/3", "2/3", 0.1073], ["Ca", "2a", 0, 0, 0], ["Ir", "4f", "1/3", "2/3", 0.6541], ["O", "6h", 0.5265, 0.053, 0.25], ["O", "12k", 0.1803, 0.3606, 0.5898]], "relaxed_in": "r²SCAN", "before_relaxation": {"source": "a guess, made by putting other elements into another crystal's structure, and relaxing or resizing it with learned potentials", "space_group": "C2/c", "cell": {"a": 5.942, "b": 10.294, "c": 14.6, "beta": 90.32}, "sites": [["K", "4e", 0, 0.0001, 0.25], ["K", "8f", 0.0008, 0.3332, 0.0983], ["Ca", "4a", 0, 0, 0], ["Ir", "8f", 0.0016, 0.3334, 0.6533], ["O", "4e", 0, 0.5307, 0.25], ["O", "8f", 0.0027, 0.1798, 0.5884], ["O", "8f", 0.2039, 0.2654, 0.7509], ["O", "8f", 0.2285, 0.4104, 0.9122], ["O", "8f", 0.2324, 0.4103, 0.5891]]}}, "values": {"formation_energy_eV_per_atom": -1.494, "energy_above_hull_meV_per_atom": 0, "cohesive_energy_eV_per_atom": 4.46, "band_gap_eV": 0.0, "states_at_fermi_level_per_eV_per_atom": 0.36, "unenhanced_sommerfeld_coefficient_mJ_per_K2_per_mol_of_atoms": 0.85, "density_g_per_cm3": 5.1, "volume_Å3_per_atom": 14.89, "magnetic_order": "antiferromagnetic", "kind_of_order_is_decided_in_this_method": true, "net_moment_μB_per_formula_unit": 0.0, "formation_energy_with_spin_orbit_eV_per_atom": -1.51, "band_gap_with_spin_orbit_eV": 0.09, "dimensions_of_bonding": 3, "is_polar": false, "nearest_neighbours_Å": {"Ir–O": 1.84, "Ca–O": 2.27, "K–O": 2.87}, "neighbours": {"K1": "12 O (6 at 2.98 and 6 at 3.00 Å) [KO₁₂ anticuboctahedron]", "K2": "12 O (3 at 2.87, 6 at 3.00 and 3 at 3.26 Å) [KO₁₂ cuboctahedron]", "Ca": "6 O at 2.27 Å [CaO₆ octahedron]", "Ir": "6 O (3 at 1.84 and 3 at 2.01 Å) [IrO₆ octahedron, angles 77 to 97°]", "O1": "2 Ir at 2.01 Å (88° apart) and 4 K (2 at 2.87 and 2 at 3.00 Å)", "O2": "1 Ir at 1.84 Å, 1 Ca at 2.27 Å and 4 K (1 at 2.98, 2 at 3.00 and 1 at 3.26 Å)"}, "shortest_distances_of_other_pairs_Å": {"Ir–Ir": 2.78, "K–Ir": 3.51, "K–Ca": 3.62}, "lowest_mixture_of_other_formulas": [{"formula": "K3IrO5", "space_group": "C2/m", "share_of_atoms": 0.4, "formation_energy_eV_per_atom": -1.322, "structure_is_from": "our own calculations"}, {"formula": "KIrO3", "space_group": "Pn-3", "share_of_atoms": 0.333, "formation_energy_eV_per_atom": -1.227, "structure_is_from": "the Materials Project"}, {"formula": "Ca3IrO6", "space_group": "R-3", "share_of_atoms": 0.222, "formation_energy_eV_per_atom": -2.364, "structure_is_from": "OQMD"}, {"formula": "O2", "space_group": "C2/m", "share_of_atoms": 0.044, "formation_energy_eV_per_atom": -0.028, "structure_is_from": "the Materials Project"}], "energy_above_that_mixture_meV_per_atom": -29}, "notes_on_the_results": {"notes": ["The crystal's relaxation began in space group C2/c with 30 atoms in the primitive cell, and ended within 0.03 Å of the higher symmetry of space group P6_3/mmc.", "Through its 6 O, Ca shares corners with 6 Ir. Through its 6 O, Ir shares a face with 1 Ir, and corners with 3 Ca. That count leaves out K.", "Another structure of this formula, one built by analogy with a form of Ba₃CaIr₂O₉, in space group Cmcm, lies 1 meV per atom above the crystal, which counts as a tie, and has nearly the same volume.", "The run with the coupling has a gap of 0.09 eV, and the ground state has none without it, where one under 0.05 eV counts as none.", "With spin–orbit coupling, Ir's spin density can point many ways within each atom, and r²SCAN has no unique form for that. The run with it takes the locally collinear form, which follows the spin's direction at each point. The gap and Ir's spin can depend strongly on that choice, and on the code. The projected form, which is our DFT code's default and takes only the spin along one axis, tends to give narrower gaps, and the multicollinear form wider ones. None is known to be the most accurate. We haven't tested this form's energies or densities of states against another code."]}, "run_times": {"relaxation_and_ground_state": ["The learned potential PET-MAD, first guess at the structure, which DFT may not use (30 atoms): 11 s on 4 vCPUs (Intel Xeon).", "Our DFT code, r²SCAN single point, 12 runs: from 12 s (30 atoms, 24 k-points, spin-polarised) to 62 s (30 atoms, 75 k-points, spin-polarised, light settings) on 16 vCPUs (Intel Xeon), summing to 6.0 min.", "Our DFT code, r²SCAN relaxation, 9 runs: from 64 s (30 atoms, 96 k-points, 9 steps) to 13 min (30 atoms, 96 k-points, spin-polarised, 22 steps) on 16 vCPUs (Intel Xeon), summing to 31 min.", "Our DFT code, r²SCAN single point with band energies (30 atoms, 240 k-points, bands at 164 k-points, spin-polarised): 6.1 min on 16 vCPUs (Intel Xeon).", "Our DFT code, r²SCAN single point (30 atoms, 50 k-points, with the density of states on a finer mesh, spin-polarised): 1.7 min on 16 vCPUs (Intel Xeon).", "Our DFT code, r²SCAN+SOC single point (30 atoms, 50 k-points, with the density of states on a finer mesh): 21 min on 16 vCPUs (Intel Xeon).", "Our DFT code, r²SCAN+SOC single point with band energies (30 atoms, 50 k-points, bands at 10 k-points, with a search for the band edges over many further k-points): 4.1 min on 16 vCPUs (Intel Xeon).", "Together these used 19 vCPU-hours."]}}